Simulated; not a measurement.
{"formula": "Fe2F5·2H2O", "space_group": "C2/c", "property": "orbital make-up of the electronic states", "method": {"name": "r²SCAN+U (U = 2.5 eV on Fe), with Löwdin's projections of the states", "program": "our DFT code", "known_error": "In our tests on eleven compounds of Cr to Ni, VASP's U, which acts on other orbitals than our DFT code's, gave the d states 1 to 9 points more of the valence edge, in one made the lowest empty state another band's, and moved the d states' centre up by up to 0.4 eV and the anion's p down by up to 0.6 in the five where those were compared, while another choice of orbitals often changes a share by 10 to 60% of itself."}, "notes": ["Our DFT code projects the states on free atoms' orbitals, made orthogonal by Löwdin's method, and our own script averages over energy, so counts and shares are approximate.", "A shell's centre is the mean energy of the middle 80% of its filled states, over all its element's atoms, and its marks are the means around their 10% and 90% points. Its count includes its share of the bonds, so a formally empty shell has one too.", "What a shell has below the lowest energy that is counted, as in the 2s bands of N, O and F, is left out, so its count can be short.", "Energies are from the valence-band top, and states are counted down to −12 eV. A shell may have gaps between its marks, so its centre is a mean and needn't be a level. Weight in a distant band can pull a mark far out, and the centre too.", "The U lowers the filled states of the shell that it acts on and raises the empty ones, so these figures depend on its size.", "The shares of the highest filled and the lowest empty state are means over any states that are degenerate with them. Those within 0.3 eV can differ, since a flatter band nearby can outweigh that state.", "Most metals' empty p shells aren't projected on, so their neighbours' counts and shares take in part of that weight.", "The remaining notes are on the crystal's structure and ground state.", "In our tests on five chlorides and bromides, the gap in r²SCAN with a U was up to 1.5 eV too narrow. We have tested no fluoride, whose gap may be several eV too narrow.", "r²SCAN+U can choose the wrong magnetic order, or give one to a crystal that really has none.", "With a U, an order of the d orbitals can distort a crystal far more than it really does."], "caution": "The crystal's structure or ground state is in some doubt; see the notes after the results.", "values": {"filled_shells": {"Fe 3d": {"electrons_per_atom": 5.8, "centre_eV": -5.51, "lower_mark_eV": -9.1, "upper_mark_eV": -1.2}, "O 2p": {"electrons_per_atom": 5.1, "centre_eV": -5.7, "lower_mark_eV": -9.2, "upper_mark_eV": -2.8}, "H 1s": {"electrons_per_atom": 0.3, "centre_eV": -8.74, "lower_mark_eV": -9.4, "upper_mark_eV": -6.3}, "F 2p": {"electrons_per_atom": 5.7, "centre_eV": -5.3, "lower_mark_eV": -7.5, "upper_mark_eV": -3.8}}, "shares_within_0.3_eV_of_the_valence_band_top_percent": {"Fe 3d": 95, "F 2p": 3, "H 1s": 1}, "shares_within_0.3_eV_of_the_conduction_band_bottom_percent": {"Fe 3d": 92, "F 2p": 7}, "shares_of_the_highest_filled_state_percent": {"Fe 3d": 95, "F 2p": 4, "H 1s": 1}, "shares_of_the_lowest_empty_state_percent": {"Fe 3d": 93, "F 2p": 6}}, "structure": {"cell": {"a": 13.242, "b": 6.562, "c": 7.48, "beta": 123.98}, "sites": [["Fe", "4a", 0, 0, 0], ["Fe", "4c", 0.25, 0.25, 0], ["O", "8f", 0.1875, 0.4478, 0.438], ["H", "8f", 0.1608, 0.3716, 0.3077], ["H", "8f", 0.1654, 0.3664, 0.5198], ["F", "4e", 0, 0.0842, 0.25], ["F", "8f", 0.124, 0.2021, 0.669], ["F", "8f", 0.1256, 0.1996, 0.0774]], "relaxed_in": "r²SCAN+U (U = 2.5 eV on Fe)", "starting_structure": "a measured one from the Crystallography Open Database"}, "ground_state": {"method": "r²SCAN+U", "program": "our DFT code", "energy_above_hull_meV_per_atom": 1, "magnetic_order": "antiferromagnetic", "kind_of_order_is_decided_in_this_method": false}, "notes_on_the_results": {"notes": ["The remaining notes are on the crystal's structure and ground state.", "The crystal's structure is within 0.1 Å of space group Imma.", "The crystal's relaxation began in space group Imma with 26 atoms in the primitive cell, and didn't keep that symmetry.", "The magnetic order is undecided, since the lowest states are too close to rank with confidence.", "The electrons with a U may settle in several states, and this is the lowest that a search found in this cell."]}, "run_times": {"this_property": ["Our DFT code, r²SCAN+U single point with density of states (26 atoms, 6×6×6 k-mesh, 11×11×11 k-mesh for the density of states, spin-polarised): 4.7 min on 16 vCPUs (AMD EPYC)."]}}